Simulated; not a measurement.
{"formula": "C14H18Br4GeN2", "space_group": "C2/m", "property": "effective masses", "method": {"name": "r²SCAN+rVV10 without spin–orbit coupling or phonons, as the bare bands' conductivity masses, averaged over each edge's carriers at 300 K", "program": "The DFT code and BoltzTraP2 26.3.1", "known_error": "We have no test on crystals of molecules, whose masses depend strongly on the functional, and whose real carriers often hop as small polarons."}, "notes": ["A carrier's mass is the harmonic mean over directions.", "The distance to the next band is the least at one k-point, among the states within 0.1 eV of the edge.", "Values are capped at 50 mₑ. A heavier mass is only rough, and the interpolation's noise can make it far too light.", "Coordinates of k are in the reciprocal axes of the conventional cell.", "The remaining notes are on the crystal's structure and ground state.", "In a crystal of molecules, the gap in r²SCAN+rVV10 was typically 35 to 45% narrower than by G₀W₀ in our tests."], "values": {"electron_mass_mₑ": 1.4, "electron_masses_by_direction_mₑ": {"along b": 0.58, "at 2° from a": 3.3, "at 2° from the normal to the ab plane": 5.6}, "electron_density_of_states_mass_mₑ": 1.8, "effective_density_of_conduction_states_at_300_K_per_cm3": 6e+19, "conduction_bottom_at": "zone-boundary point k = (1, 0, 0)", "distance_to_the_next_conduction_band_eV": 0.84, "hole_mass_mₑ": 1.7, "hole_masses_by_direction_mₑ": {"along b": 0.59, "at 7° from c": 12, "at 7° from the normal to the bc plane": "over 50"}, "hole_density_of_states_mass_mₑ": 4.4, "effective_density_of_valence_states_at_300_K_per_cm3": 2.3e+20, "valence_top_at": "zone-boundary point k = (1, 0, 0)", "distance_to_the_next_valence_band_eV": 0.31}, "structure": {"cell": {"a": 16.232, "b": 7.216, "c": 8.077, "beta": 113.18}, "sites": [["N", "4i", 0.1296, 0, 0.9988], ["H", "4i", 0.0792, 0, 0.7211], ["H", "4i", 0.1656, 0, 0.5466], ["H", "4i", 0.1885, 0, 0.276], ["H", "4i", 0.344, 0, 0.4501], ["H", "4i", 0.3658, 0, 0.9975], ["H", "8j", 0.0915, 0.3787, 0.6475], ["H", "8j", 0.2311, 0.3784, 0.3559], ["Ge", "2a", 0, 0, 0], ["C", "4i", 0.1399, 0, 0.8425], ["C", "4i", 0.2014, 0, 0.1544], ["C", "4i", 0.224, 0, 0.8353], ["C", "4i", 0.2315, 0, 0.6568], ["C", "4i", 0.2883, 0, 0.1612], ["C", "4i", 0.2989, 0, 0.9979], ["C", "4i", 0.3661, 0, 0.3391], ["Br", "8j", 0.0454, 0.2426, 0.2315]], "relaxed_in": "r²SCAN+rVV10", "starting_structure": "a measured one from the Crystallography Open Database"}, "ground_state": {"method": "r²SCAN+rVV10", "program": "dft", "energy_above_hull_meV_per_atom": 139, "magnetic_order": "none"}, "notes_on_the_results": {"notes": ["Holes, whose edge lies at the zone-boundary point k = (1, 0, 0): 0.59 mₑ along b, 12.4 at 7° from c and 82 at 7° from the normal to the bc plane, with a harmonic mean of 1.68. Their density-of-states mass, with all bands and valleys, is 4.41 mₑ. At the edge's own wavevector, the next band lies 0.38 eV lower. Among the states within 0.1 eV of the edge, that vertical distance falls to about 0.31 eV."]}, "run_times": {"this_property": ["r²SCAN+rVV10 single point with band energies, 5 runs (39 atoms, 30 k-points): from 5 s (bands at 37 k-points) to 39 s (bands at 171 k-points) on 16 vCPUs, summing to 1.8 min.", "BoltzTraP2, band interpolation and Boltzmann transport (39 atoms, 3 bands, 433 irreducible k-points): 3 s on 4 vCPUs (AMD EPYC).", "Together these used 29 vCPU-minutes."]}}